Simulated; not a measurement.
{"subject": "Diffusion of one B adatom on bare RuAl(110)", "series": ["Adatoms on bare RuAl(110), in which the adatom changes", "B adatoms on bare faces of compounds and semiconductors, in which the substrate changes"], "substrate": "The cell has Al₃₂Ru₃₂ and one adatom, in 11.91 × 10.31 Å at 125°, and is 21.8 Å high. The slab was cut from the bulk crystal, with 4 atomic layers. The lowest 2 are held at the bulk's places. Its lattice constants are r²SCAN+rVV10's. In r²SCAN+rVV10 this slab is slightly lower with weak magnetic moments, which may be an artefact of the functional. The clean slab was relaxed in each semilocal method, also from one random shake, which found nothing lower by over 0.02 eV.", "method": {"rev-vdW-DF2": "Plane-wave PAW in the DFT code, with a cutoff of 420 eV (the middle of a smooth one), 3 × 3 k-points centred on Γ, Gaussian smearing of 0.15 eV extrapolated to zero, and a dipole correction. Sites and saddles were run without spin, unless a test of each found a lower magnetic state. Each site and saddle is converged to 0.03 eV/Å on DFT's own forces, and each saddle's DFT curvature along its path is negative or nearly zero, unless a doubt says otherwise. Forces had an SCF tolerance of 1e-6 eV an atom, which is looser than the default. Each energy had the default, and the program's search for lower electronic states. In a magnetic slab that search keeps the order of the slab's moments.", "r²SCAN+rVV10": "Converged in the same way in the same cell, with a cutoff of 450 eV. Its points began at rev-vdW-DF2's, and it had no search of its own for other sites or paths.", "RPBE": "Converged in the same way in the same cell, with a cutoff of 420 eV. Its points began at rev-vdW-DF2's, and it had no search of its own for other sites or paths.", "search": "The learned potential PET-MAD-S v1.6.0 and then PET-OMat-S v1.0.0, corrected to this case's 15 rev-vdW-DF2 points, proposed the structures. From 9 unlike places it found 2 sites and traced 3 paths between sites. Exchange with the surface's atoms isn't covered. Every energy here is DFT's, but which sites a saddle joins, and the stability of each point in other directions, rest on that corrected potential.", "left_out": "The energies have no zero-point or thermal part, and no spin–orbit coupling. The cell is neutral, and the surface has no defects but those named."}, "known_errors": ["Against 87 measured barriers on flat faces, mostly of metals, r²SCAN+rVV10's median error is 26% (0.08 eV), more often too high than too low, which misses our mark of 20%. Between cases that share an adatom or a substrate and differ by over 0.1 eV, it has the right order in 169 of 186 pairs, with a mean error of 47% of the mean difference. The measurements have errors too, and those of different laboratories sometimes differ severalfold. Only 9 of them aren't on metals (Ge(001), Si(001), TiO2(110), graphene), and there the median error is 31% (0.09 eV), or 26% in PBEsol.", "Against 26 measured adsorption energies of metal atoms, nearly all on metals, r²SCAN+rVV10's median error is 26% (0.53 eV; always guessing the measured median gives 15%), and it binds too strongly in 21. That misses our mark of 10%.", "A harder search from other starts, begun on another potential, was made for 19 random cases of this sort (4 slower ones, on the less symmetric faces above all, had not ended, and may do worse). It changed 1 of 18 barriers by over 0.03 eV (+0.12 eV), and 3 more had a value in only one of the searches. Rearranged structures are only met by chance, and it met one over 0.1 eV below the usual search's lowest in 4 of those cases. In one its lowest site was 0.1 eV (3%) lower.", "Thicker or wider slabs of this sort weren't tried with an adatom."], "meanings": "An adsorption energy is from the clean slab and the free atom, and is negative where the atom binds. A barrier for hopping is the highest saddle on the lowest route that was found from the adatom's lowest site to a copy of it, less that site's energy. A structure counts as rearranged, and not as a site, if an atom of the slab has left its place, or if the adatom lies over 2 Å below where it would touch the slab from above (by covalent radii).", "doubts": ["Some of these results are doubtful; see the notes after them."], "energies_eV": {"barrier for hopping, in the easiest direction": {"rev-vdW-DF2": 1.691, "r²SCAN+rVV10": 1.762, "RPBE": 1.656}, "adsorption energy": {"rev-vdW-DF2": -6.379, "r²SCAN+rVV10": -6.586, "RPBE": -6.003}}, "agreement_between_methods": ["The barrier for hopping spans 0.106 eV among these 3 methods, or 6% of their mean size.", "The adsorption energy spans 0.583 eV among these 3 methods, or 9% of their mean size.", "They agree on the sign of each energy that more than one of them gives."], "rates_per_second": {"about": "At 25, 100, 250 and 400 °C, for crossing one copy of that saddle from the site that its barrier counts from, by transition-state theory with no tunnelling or recrossing. Every method takes rev-vdW-DF2's prefactors, which treat the adatom alone, on a held slab, as a quantum harmonic oscillator. The prefactors haven't been checked against measurements, and an error of 0.1 eV in a barrier changes a rate 49-fold at 25 °C and 5.6-fold at 400 °C.", "hopping, in the easiest direction": {"prefactor": "1.5e13, 1.4e13, 1.3e13, 1.3e13 (from vibrations of 8.2, 16.6 and 17.3 THz at the site, and 9.0 and 20.6 THz across the saddle)", "rev-vdW-DF2": "3.8e-16, 2.0e-10, 6.7e-4, 2.8e0", "r²SCAN+rVV10": "2.4e-17, 2.2e-11, 1.4e-4, 8.3e-1", "RPBE": "1.5e-15, 5.9e-10, 1.5e-3, 5.2e0", "fastest_over_slowest": "62, 27, 10, 6.2"}}, "routes_in_rev-vdW-DF2": {"barrier for hopping, in the easiest direction": "Routes of this height span the whole plane. On the corrected potential one of them has 1 move, of 3.0 Å, and advances by (-3.0, 0.0) Å."}, "sites_and_saddles_in_rev-vdW-DF2": {"lowest site": {"nearest_neighbours_A": "2 Ru at 1.94", "height_over_the_clean_slab's_outermost_atom_A": 1.2, "most_displaced_atom_of_the_slab": "Ru, by 0.07 Å", "adatom's_Bader_charge_e": -0.29, "adatom's_Hirshfeld_moment_muB": 0.0, "change_in_the_work_function_eV": 0.17, "atoms_around_the_adatom_A": "B 0.00 0.00 0.00; Ru -1.54 0.00 -1.18; Ru 1.54 0.00 -1.18; Al 0.00 -2.11 -1.17; Al 0.00 2.11 -1.17; Al 0.00 0.00 -3.32; Al -2.99 -2.14 -1.17; Al 2.99 -2.14 -1.18; Al -2.99 2.14 -1.17; Al 2.99 2.14 -1.18; Ru 1.49 -2.10 -3.31; Ru -1.49 -2.10 -3.31; Ru 1.49 2.10 -3.31; Ru -1.49 2.10 -3.31"}, "saddle of the hop": {"energy_over_the_lowest_site_eV": 1.691, "nearest_neighbours_A": "1 Ru at 1.85", "height_over_the_clean_slab's_outermost_atom_A": 1.44, "most_displaced_atom_of_the_slab": "Ru, by 0.09 Å", "adatom's_Bader_charge_e": -0.31, "adatom's_Hirshfeld_moment_muB": 0.0, "change_in_the_work_function_eV": 0.17, "adatom's_rough_share_of_the_motion_along_the_path": 0.87, "atoms_around_the_adatom_A": "B 0.00 0.00 0.00; Ru 0.32 -1.18 -1.40; Al -1.25 1.02 -1.48; Al 1.76 0.98 -1.39; Ru -2.71 -1.13 -1.45; Ru 0.28 3.10 -1.47; Ru 0.29 0.96 -3.55; Al -1.25 -3.25 -1.43; Ru 3.27 -1.12 -1.50; Al -1.21 -1.14 -3.57; Al 1.83 -3.26 -1.41; Al 1.78 -1.15 -3.60"}}, "clean_surface": {"work_function_eV": {"rev-vdW-DF2": 4.91, "r²SCAN+rVV10": 4.83, "RPBE": 4.59}, "top_layer's_d_band_centre_from_the_Fermi_level_eV": {"rev-vdW-DF2": {"Ru": -0.86}}, "largest_Hirshfeld_moment_of_an_atom_muB": {"rev-vdW-DF2": 0.0, "r²SCAN+rVV10": 0.32, "RPBE": 0.0}}, "free_atom": {"moment_muB": {"rev-vdW-DF2": 1.0, "r²SCAN+rVV10": 1.0, "RPBE": 1.0}}, "notes_on_the_results": {"doubts": ["For the saddle of the hop, the program warned in r²SCAN+rVV10 that a lower magnetic order may exist.", "The clean slab is magnetic in r²SCAN+rVV10 (up to 0.32 μB on an atom), but not in rev-vdW-DF2 and RPBE. That magnetism may be an error of the functional, which its values then carry."]}, "run_times": ["r²SCAN+rVV10 relaxation of a clean slab (64 atoms): 1,254 s on 16 vCPUs (AMD EPYC).", "rev-vdW-DF2 relaxation of a clean slab, 2 runs (64 atoms): 90 to 283 s each on 16 vCPUs (AMD EPYC).", "search for sites and paths on the learned potential PET-MAD-S v1.6.0 (65 atoms): 108 s on 8 vCPUs (AMD EPYC).", "rev-vdW-DF2 single points that steer the search in the DFT code, 3 runs (65 atoms): 12 to 16 s each on one H100.", "search for sites and paths on the learned potential PET-OMat-S v1.0.0, corrected to the DFT points so far, 3 runs (65 atoms): 153 to 185 s each on 8 vCPUs (AMD EPYC, Intel Xeon).", "rev-vdW-DF2 points that settle a minimum, and its search for lower states, in the DFT code (65 atoms): 27 s on one H100.", "rev-vdW-DF2 points that settle a saddle, and its search for lower states, in the DFT code (65 atoms): 33 s on one H100.", "rev-vdW-DF2 single point of a clean slab, with the search for lower states, in the DFT code (64 atoms): 183 s on 16 vCPUs (AMD EPYC).", "rev-vdW-DF2 states of a free atom in the DFT code (1 atoms): 83 s on 8 vCPUs (AMD EPYC).", "rev-vdW-DF2 single points for the adatom's vibrations in the DFT code, 2 runs (65 atoms): 18 to 21 s each on one H100.", "r²SCAN+rVV10 single point of a clean slab, with the search for lower states, in the DFT code (64 atoms): 363 s on 16 vCPUs (AMD EPYC).", "r²SCAN+rVV10 states of a free atom in the DFT code (1 atoms): 117 s on 8 vCPUs (AMD EPYC).", "r²SCAN+rVV10 points that settle a minimum, and its search for lower states, in the DFT code (65 atoms): 57 s on one H100.", "r²SCAN+rVV10 points that settle a saddle, and its search for lower states, in the DFT code (65 atoms): 40 s on one H100.", "RPBE relaxation of a clean slab, 2 runs (64 atoms): 79 to 199 s each on 16 vCPUs (AMD EPYC).", "RPBE single point of a clean slab, with the search for lower states, in the DFT code (64 atoms): 186 s on 16 vCPUs (AMD EPYC).", "RPBE states of a free atom in the DFT code (1 atoms): 189 s on 8 vCPUs (Intel Xeon).", "RPBE points that settle a minimum, and its search for lower states, in the DFT code (65 atoms): 25 s on one H100.", "RPBE points that settle a saddle, and its search for lower states, in the DFT code (65 atoms): 25 s on one H100."]}